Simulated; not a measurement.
{"formula": "Ba2Ag3AuIn4", "space_group": "P-4m2", "property": "relaxed structure and formation energy", "method": {"name": "r²SCAN", "program": "dft", "known_error": "On alloys and other crystals with few anions or none in our tests, it missed measured formation enthalpies by 0.05 eV per atom and volumes by 1.5% on average. Its competing phases and elements may have used any of our builds. Put on one zero, their energies agreed within 0.13 meV per atom in nine of ten, but about one magnetic run in fifty ended in another state."}, "notes": ["A learned potential took the relaxation's first steps, and DFT finished it. No distortion of lower symmetry was looked for, except any that an order of spins or orbitals brings, so the crystal may be unstable against one.", "The values with spin–orbit coupling rest on a further run, with no atom moved. All the others leave it out.", "The hull is built from a list of measured and predicted phases of these elements, in the same method. Most of those were relaxed by a learned potential and then loosely by DFT, which in a few left the potential's cell as it was.", "In our tests the cohesive energies of 22 transition metals missed by 0.4 eV per atom on average, and a compound carries its elements' errors in proportion.", "The states at the Fermi level are averaged over about 0.1 eV.", "A label such as Ag1 counts that element's sites, in the structure's order.", "The formation energy is relative to bcc Ba, fcc Ag, fcc Au and tetragonal In.", "Our list of phases has no other structure of this formula, so none was compared."], "values": {"formation_energy_eV_per_atom": -0.422, "energy_above_hull_meV_per_atom": 39, "cohesive_energy_eV_per_atom": 2.99, "band_gap_eV": 0.0, "states_at_fermi_level_per_eV_per_atom": 0.56, "unenhanced_sommerfeld_coefficient_mJ_per_K2_per_mol_of_atoms": 1.33, "density_g_per_cm3": 7.75, "volume_Å3_per_atom": 26.87, "magnetic_order": "none", "formation_energy_with_spin_orbit_eV_per_atom": -0.426, "band_gap_with_spin_orbit_eV": 0.0, "states_at_fermi_level_with_spin_orbit_per_eV_per_atom": 0.56, "dimensions_of_bonding": 3, "is_polar": false, "nearest_neighbours_Å": {"Ag–In": 2.78, "Au–In": 2.78, "Ba–Ag": 3.69}, "neighbours": {"Ba": "6 Ag (4 at 3.69 and 2 at 3.71 Å), 8 In (4 at 3.71 and 4 at 3.80 Å) and 2 Au at 3.71 Å", "Ag1": "4 In at 2.78 Å, 4 Au at 3.42 Å and 4 Ba at 3.71 Å", "Ag2": "5 In (1 at 2.83 and 4 at 2.87 Å) and 4 Ba at 3.69 Å", "Au": "4 In at 2.78 Å, 4 Ag at 3.42 Å and 4 Ba at 3.71 Å", "In1 and In2": "4 Ag at 2.87 Å, 4 In at 3.42 Å and 4 Ba at 3.80 Å [distorted cuboctahedron]", "In3": "3 Ag (2 at 2.78 and 1 at 2.83 Å), 2 Au at 2.78 Å and 4 Ba at 3.71 Å"}, "lowest_mixture_of_other_formulas": [{"formula": "BaIn2", "space_group": "Imma", "share_of_atoms": 0.375, "formation_energy_eV_per_atom": -0.655, "structure_is_from": "the Materials Project"}, {"formula": "Ag", "share_of_atoms": 0.3}, {"formula": "BaAuIn3", "space_group": "I4mm", "share_of_atoms": 0.25, "formation_energy_eV_per_atom": -0.616, "structure_is_by_analogy": true}, {"formula": "BaAu2", "space_group": "P6/mmm", "share_of_atoms": 0.075, "formation_energy_eV_per_atom": -0.816, "structure_is_from": "the Materials Project"}], "energy_above_that_mixture_meV_per_atom": 39}, "structure": {"cell": {"a": 4.832, "c": 11.51}, "sites": [["Ba", "2g", 0, 0.5, 0.2447], ["Ag", "1a", 0, 0, 0], ["Ag", "2g", 0, 0.5, 0.6344], ["Au", "1b", 0.5, 0.5, 0], ["In", "1c", 0.5, 0.5, 0.5], ["In", "1d", 0, 0, 0.5], ["In", "2g", 0, 0.5, 0.8802]], "relaxed_in": "r²SCAN", "before_relaxation": {"source": "a calculated one from the Alexandria database", "space_group": "P-4m2", "cell": {"a": 4.883, "c": 11.594}, "sites": [["Ba", "2g", 0, 0.5, 0.244], ["Ag", "1a", 0, 0, 0], ["Ag", "2g", 0, 0.5, 0.6353], ["Au", "1b", 0.5, 0.5, 0], ["In", "1c", 0.5, 0.5, 0.5], ["In", "1d", 0, 0, 0.5], ["In", "2g", 0, 0.5, 0.8788]]}}, "notes_on_the_results": {"notes": ["No lower state came from starting with parallel spins. The first, coarse run had moments, which died in the relaxation."]}, "run_times": {"relaxation_and_ground_state": ["The learned potential PET-MAD, first guess at the structure, which DFT may not use (10 atoms): 12 s on 4 vCPUs (AMD EPYC).", "r²SCAN single point, 5 runs (10 atoms): from 14 s (128 k-points, light settings) to 29 s (294 k-points) on 4 vCPUs (AMD EPYC), summing to 1.8 min.", "r²SCAN relaxation, 3 runs (10 atoms, 5 steps): from 18 s (294 k-points) to 22 s (144 k-points, spin-polarised) on 16 vCPUs (AMD EPYC), summing to 60 s.", "r²SCAN single point with band energies (10 atoms, 192 k-points, bands at 104 k-points): 19 s on 16 vCPUs (AMD EPYC).", "r²SCAN single point with density of states (10 atoms, 72 k-points, 576-point k-mesh for the density of states): 32 s on 4 vCPUs (AMD EPYC).", "r²SCAN+SOC single point with density of states (10 atoms, 72 k-points, 576-point k-mesh for the density of states): 33 s on 16 vCPUs (AMD EPYC).", "Together these used 40 vCPU-minutes."]}}